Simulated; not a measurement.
{"material": "amorphous SiO₂/largely crystalline HfO₂ with an oxide layer of 75% Nb and 25% Th", "family": "dipole layers between amorphous silica and largely crystalline hafnia", "design": {"dopant": "Nb", "codopant": "Th", "share": 25}, "added_cations_1e14_per_cm2": {"Nb": 5.44, "Th": 1.81}, "method": "Learned potentials made this structure. NEP89 quenched the two films, and PET-MAD relaxed them, and then, with every mass set to 25 u, melted the middle of the stack at 5000 K, held it at 3200 K for 4.5 ps, cooled it to 1400 K in 9 ps and then to 100 K, and relaxed it. r²SCAN at 500 eV (PAW, Γ point, dipole correction) then relaxed it for up to 12 steps, towards 0.12 eV/Å. Atoms tagged 0 stayed where the potentials put them, and those tagged 2 moved as one body. The undoped stacks' and crystalline oxides' values were calculated beforehand in the DFT code, with the same PAW files. A threshold shift is the vacuum step of a blank, which is the same stack with a layer of HfO₂, less this stack's.", "check_against_measurements": "This method missed its check: for six elements, differences between mean shifts were 0.32 V off, where 0.25 was allowed and predicting no change gives 0.44. That supports a large change's direction, and not its size. The other quantities are unchecked. No measured shift was compared for Nb. No measured shift was compared for Th.", "limits": "There is no silicon channel, gate metal or fixed charge, and the layer was put at the interface by hand. The potentials have no explicit long-range electrostatics. PET-MAD's energies favour large dipoles more than r²SCAN's do, so it probably exaggerates differences between layers. The slab's free faces can set its gap. The melt's height is fixed by an assumed volume for each oxide, which the added thickness mostly repeats.", "note": "This is one small glass. Its step scatters from glass to glass by 0.6 to 1.2 V, depending on the layer, so only the mean of many is a prediction. A state's shares are as the DFT code divides it among the atoms, and another division would give other shares.", "zero_of_the_shifts": "The blank only adds HfO₂ to HfO₂, which should shift nothing, yet its vacuum step lies 0.26 ± 0.05 V from that of the stack with no layer, for an unknown cause. So the zero of these shifts is unsure by about that much, and those from the blank were mostly more negative than the measured ones. This layer's mean shift is negative from the blank and positive from the stack with no layer, so the calculation doesn't show which way it moves a threshold.", "threshold_shift_of_all_cells_V": {"mean": -0.131, "standard_error": 0.058, "cells": 126, "mean_from_the_stack_with_no_layer": 0.15}, "r2SCAN": {"vacuum_step_hafnia_less_silica_eV": -0.457, "slab_gap_eV": 3.064, "highest_filled_state_shares": {"O": 0.95, "Si": 0.0, "Hf": 0.05, "Nb": 0.01, "Th": 0.0}, "lowest_empty_state_shares": {"O": 0.31, "Si": 0.01, "Hf": 0.02, "Nb": 0.65, "Th": 0.01}, "threshold_shift_V": -1.127, "largest_force_left_eV_per_angstrom": 0.083, "dopants": {"Nb": {"effective_coordination_number": 4.48, "oxygen_bond_angstrom": 1.908, "share_of_its_oxygens_on_Si": 0.15, "share_of_its_oxygens_on_Hf": 0.69}, "Th": {"effective_coordination_number": 5.05, "oxygen_bond_angstrom": 2.313, "share_of_its_oxygens_on_Si": 0.18, "share_of_its_oxygens_on_Hf": 0.64}}, "Si_O_Si_bridges": 45, "oxygens_on_one_Si": 6, "O_O_bonds": 0}, "structure_from_the_learned_potentials": {"cell_angstrom": [10.5, 10.5, 30.0], "elements": "O O Si O O O O Si O O O Si O O O Si O Si Si O O O O O O O Si O Si Si O O O Si O O Si O Si O Si O O O O Si O O Si O Si O O O O Si O O Si O O Si Si O O Si Si O Si Si O O O Hf O Hf O Hf Hf Hf Hf Hf O O O O O Hf O O O O O O O Hf O Hf O Hf O Hf O O Hf O Hf O Hf O O O Hf O O O O Hf O O O O O Hf O Hf Hf O O O Hf O Hf O O O O Hf O Hf O O O O O Nb O Nb O O Th Nb O Nb Nb O O O O O O O O O O O Th Nb O O O", "tags": "011101100111100111110100110110010101000001100110000011000111101100001101111222121222221211121211222122211122121111222122121211211211111122222121111111111111111111111111111", "positions_angstrom": [[8.967, 6.445, 8.365], [8.604, 1.51, 12.78], [2.426, 2.683, 11.647], [5.105, 6.768, 9.903], [9.405, 0.626, 8.251], [8.714, 7.033, 12.491], [9.204, 5.059, 10.568], [9.169, 3.607, 6.496], [5.308, 5.463, 5.537], [5.016, 4.456, 14.147], [6.221, 10.253, 14.344], [7.522, 7.965, 11.896], [3.504, 7.75, 11.695], [7.286, 8.563, 8.129], [1.901, 3.538, 7.778], [0.704, 0.102, 12.287], [8.021, 0.402, 10.274], [2.041, 4.342, 9.158], [9.423, 10.397, 9.672], [2.67, 9.486, 9.792], [4.008, 9.13, 7.618], [3.612, 4.738, 9.332], [6.119, 5.39, 7.97], [0.86, 5.498, 9.038], [4.238, 10.244, 11.63], [8.114, 3.038, 16.628], [3.455, 10.267, 8.613], [7.571, 4.721, 12.741], [3.024, 9.22, 11.343], [6.698, 5.622, 6.418], [3.082, 10.198, 5.456], [10.466, 0.179, 10.852], [2.336, 0.606, 7.789], [7.68, 0.6, 11.852], [7.866, 4.524, 6.071], [1.615, 1.428, 12.192], [9.377, 0.523, 6.624], [7.292, 7.122, 6.062], [1.704, 3.716, 6.175], [3.676, 7.601, 5.322], [1.979, 0.696, 6.195], [3.896, 2.31, 11.104], [6.059, 7.396, 12.382], [3.804, 6.419, 7.502], [4.608, 0.813, 9.136], [3.674, 4.809, 13.334], [6.176, 1.276, 11.655], [8.884, 2.026, 6.172], [8.414, 7.812, 9.039], [9.402, 3.874, 8.081], [4.685, 5.792, 8.693], [0.396, 0.261, 6.047], [1.642, 3.439, 10.446], [1.709, 4.032, 18.963], [2.661, 4.949, 5.612], [9.754, 5.168, 8.986], [0.123, 4.007, 5.814], [10.229, 5.109, 13.053], [6.651, 4.43, 14.09], [4.305, 5.424, 11.992], [7.565, 7.556, 10.36], [7.172, 8.71, 6.495], [8.915, 5.446, 12.126], [2.676, 3.646, 12.902], [8.358, 9.813, 6.126], [4.127, 9.036, 6.001], [3.829, 6.07, 5.919], [2.122, 2.226, 5.619], [4.8, 6.852, 11.479], [4.803, 1.027, 10.804], [5.762, 9.239, 5.829], [9.626, 8.807, 9.37], [6.272, 1.604, 18.798], [7.237, 8.594, 18.913], [1.488, 10.192, 15.808], [3.804, 9.401, 23.143], [0.302, 5.519, 24.623], [2.051, 1.564, 24.246], [2.944, 8.681, 16.083], [7.3, 4.157, 23.153], [4.0, 8.281, 19.447], [2.052, 6.816, 24.251], [9.042, 5.567, 22.671], [7.304, 7.964, 24.678], [9.04, 0.316, 22.66], [0.302, 7.962, 24.674], [5.878, 7.309, 19.84], [0.302, 4.153, 23.148], [7.272, 9.635, 20.957], [5.437, 9.725, 19.047], [5.922, 4.675, 18.581], [5.555, 8.286, 22.862], [0.489, 1.669, 20.6], [2.051, 5.566, 22.668], [0.167, 9.639, 20.874], [2.104, 1.589, 16.069], [7.299, 2.712, 24.676], [7.301, 9.402, 23.143], [9.048, 3.04, 22.859], [9.13, 5.631, 20.462], [9.051, 8.286, 22.859], [0.301, 9.402, 23.144], [7.296, 0.27, 24.617], [8.868, 7.59, 19.805], [7.857, 1.161, 17.543], [8.736, 10.155, 18.916], [9.048, 1.566, 24.245], [5.55, 3.04, 22.862], [5.823, 0.59, 20.645], [5.553, 5.568, 22.669], [9.114, 2.116, 18.94], [1.121, 7.782, 15.092], [2.083, 5.212, 20.521], [7.146, 5.39, 15.292], [3.803, 0.267, 24.616], [2.053, 3.037, 22.856], [0.302, 2.71, 24.668], [7.454, 4.926, 17.415], [5.549, 0.317, 22.658], [3.802, 7.961, 24.673], [7.337, 4.837, 20.988], [2.052, 8.287, 22.859], [7.107, 9.623, 17.067], [5.553, 6.816, 24.256], [10.379, 10.254, 13.644], [5.455, 5.394, 20.387], [5.55, 1.562, 24.246], [10.411, 8.647, 17.408], [3.832, 4.214, 21.024], [0.294, 0.269, 24.616], [9.024, 0.785, 20.615], [3.902, 1.331, 19.848], [2.083, 0.311, 20.416], [1.735, 9.355, 12.27], [7.204, 7.035, 17.446], [0.193, 4.463, 21.056], [7.299, 5.52, 24.633], [9.051, 6.817, 24.255], [3.799, 2.709, 24.675], [3.802, 4.153, 23.15], [2.049, 0.314, 22.663], [1.695, 1.138, 18.456], [3.802, 5.519, 24.625], [3.761, 9.611, 21.07], [0.14, 5.058, 15.727], [0.524, 2.614, 18.764], [5.944, 1.474, 16.443], [0.121, 8.428, 19.248], [0.397, 2.55, 16.886], [8.888, 8.215, 15.008], [9.48, 2.611, 14.743], [5.561, 1.386, 14.634], [3.564, 7.688, 17.596], [10.144, 9.468, 15.439], [4.498, 1.313, 17.98], [3.563, 2.636, 17.154], [3.701, 10.458, 16.942], [0.735, 6.745, 19.809], [4.453, 8.229, 15.002], [3.734, 1.481, 14.621], [2.665, 5.71, 14.238], [7.681, 9.495, 12.32], [2.018, 9.118, 19.255], [6.869, 2.824, 14.259], [9.166, 0.548, 15.948], [1.019, 2.264, 14.551], [6.619, 8.127, 15.5], [0.804, 6.025, 14.452], [8.986, 4.953, 18.63], [3.541, 6.561, 20.291], [7.369, 1.733, 21.08]]}, "structure_after_r2SCAN": {"cell_angstrom": [10.5, 10.5, 30.0], "elements": "O O Si O O O O Si O O O Si O O O Si O Si Si O O O O O O O Si O Si Si O O O Si O O Si O Si O Si O O O O Si O O Si O Si O O O O Si O O Si O O Si Si O O Si Si O Si Si O O O Hf O Hf O Hf Hf Hf Hf Hf O O O O O Hf O O O O O O O Hf O Hf O Hf O Hf O O Hf O Hf O Hf O O O Hf O O O O Hf O O O O O Hf O Hf Hf O O O Hf O Hf O O O O Hf O Hf O O O O O Nb O Nb O O Th Nb O Nb Nb O O O O O O O O O O O Th Nb O O O", "tags": "011101100111100111110100110110010101000001100110000011000111101100001101111222121222221211121211222122211122121111222122121211211211111122222121111111111111111111111111111", "positions_angstrom": [[8.967, 6.445, 8.365], [8.575, 1.5, 12.761], [2.389, 2.662, 11.652], [5.101, 6.769, 9.901], [9.405, 0.626, 8.251], [8.681, 6.981, 12.475], [9.188, 5.033, 10.559], [9.169, 3.607, 6.496], [5.308, 5.463, 5.537], [4.917, 4.505, 14.169], [6.098, 10.198, 14.292], [7.509, 7.949, 11.895], [3.478, 7.748, 11.667], [7.286, 8.563, 8.129], [1.901, 3.538, 7.778], [0.662, 0.091, 12.296], [8.015, 0.361, 10.266], [2.036, 4.336, 9.162], [9.425, 10.387, 9.668], [2.665, 9.493, 9.788], [4.008, 9.13, 7.618], [3.608, 4.738, 9.326], [6.119, 5.39, 7.97], [0.86, 5.498, 9.038], [4.237, 10.231, 11.623], [7.93, 2.965, 16.605], [3.455, 10.267, 8.613], [7.416, 4.707, 12.645], [3.007, 9.228, 11.344], [6.698, 5.622, 6.418], [3.082, 10.198, 5.456], [10.476, 0.175, 10.832], [2.336, 0.606, 7.789], [7.664, 0.582, 11.841], [7.866, 4.524, 6.071], [1.566, 1.425, 12.204], [9.377, 0.523, 6.624], [7.292, 7.122, 6.062], [1.704, 3.716, 6.175], [3.676, 7.601, 5.322], [1.979, 0.696, 6.195], [3.866, 2.285, 11.123], [6.033, 7.398, 12.376], [3.804, 6.419, 7.502], [4.608, 0.813, 9.136], [3.592, 4.84, 13.32], [6.172, 1.265, 11.615], [8.884, 2.026, 6.172], [8.414, 7.812, 9.039], [9.402, 3.874, 8.081], [4.685, 5.792, 8.693], [0.396, 0.261, 6.047], [1.63, 3.416, 10.428], [1.474, 3.982, 18.906], [2.661, 4.949, 5.612], [9.754, 5.168, 8.986], [0.123, 4.007, 5.814], [10.06, 4.977, 13.11], [6.544, 4.385, 14.026], [4.273, 5.423, 11.982], [7.559, 7.56, 10.354], [7.172, 8.71, 6.495], [8.821, 5.384, 12.113], [2.627, 3.658, 12.879], [8.358, 9.813, 6.126], [4.127, 9.036, 6.001], [3.829, 6.07, 5.919], [2.122, 2.226, 5.619], [4.772, 6.848, 11.475], [4.791, 1.02, 10.8], [5.762, 9.239, 5.829], [9.633, 8.799, 9.355], [6.103, 1.477, 18.761], [6.996, 8.502, 18.865], [1.321, 10.162, 15.775], [3.552, 9.304, 23.103], [0.05, 5.423, 24.582], [1.799, 1.468, 24.206], [2.77, 8.626, 16.035], [7.047, 4.06, 23.113], [3.754, 8.196, 19.402], [1.8, 6.72, 24.211], [8.79, 5.47, 22.631], [7.052, 7.868, 24.637], [8.788, 0.22, 22.619], [0.05, 7.866, 24.633], [5.63, 7.218, 19.769], [0.049, 4.057, 23.108], [7.027, 9.534, 20.906], [5.195, 9.638, 18.978], [5.713, 4.593, 18.536], [5.303, 8.19, 22.822], [0.266, 1.593, 20.58], [1.799, 5.469, 22.627], [-0.081, 9.549, 20.842], [1.973, 1.548, 16.033], [7.047, 2.615, 24.635], [7.049, 9.306, 23.103], [8.796, 2.944, 22.819], [8.883, 5.556, 20.432], [8.799, 8.19, 22.819], [0.048, 9.305, 23.104], [7.044, 0.173, 24.577], [8.623, 7.505, 19.758], [7.681, 1.073, 17.497], [8.543, 10.051, 18.89], [8.795, 1.469, 24.205], [5.298, 2.943, 22.821], [5.6, 0.491, 20.617], [5.301, 5.472, 22.629], [8.9, 2.027, 18.909], [0.954, 7.742, 15.059], [1.837, 5.145, 20.477], [7.129, 5.298, 15.221], [3.551, 0.17, 24.576], [1.801, 2.94, 22.816], [0.05, 2.613, 24.628], [7.246, 4.853, 17.376], [5.297, 0.22, 22.617], [3.55, 7.865, 24.633], [7.09, 4.754, 20.946], [1.8, 8.19, 22.819], [6.922, 9.546, 17.026], [5.301, 6.719, 24.215], [10.302, 10.202, 13.612], [5.21, 5.309, 20.339], [5.298, 1.466, 24.206], [10.203, 8.626, 17.347], [3.579, 4.135, 20.976], [0.042, 0.173, 24.576], [8.8, 0.702, 20.587], [3.71, 1.245, 19.821], [1.865, 0.231, 20.381], [1.722, 9.364, 12.272], [6.977, 6.95, 17.383], [-0.056, 4.379, 21.003], [7.046, 5.423, 24.593], [8.798, 6.72, 24.215], [3.546, 2.612, 24.635], [3.55, 4.057, 23.11], [1.797, 0.218, 22.623], [1.502, 1.078, 18.476], [3.55, 5.422, 24.585], [3.526, 9.52, 21.026], [0.124, 5.022, 15.76], [0.308, 2.539, 18.762], [5.778, 1.4, 16.389], [-0.13, 8.368, 19.208], [0.211, 2.431, 16.87], [8.734, 8.19, 14.936], [9.377, 2.608, 14.785], [5.427, 1.33, 14.582], [3.284, 7.608, 17.559], [9.99, 9.428, 15.425], [4.335, 1.21, 17.961], [3.413, 2.56, 17.15], [3.513, 10.386, 16.904], [0.492, 6.691, 19.773], [4.299, 8.184, 14.981], [3.602, 1.428, 14.583], [2.56, 5.756, 14.173], [7.662, 9.477, 12.312], [1.764, 9.051, 19.226], [6.727, 2.779, 14.183], [8.984, 0.5, 15.886], [0.933, 2.311, 14.541], [6.472, 8.081, 15.433], [0.684, 5.978, 14.437], [8.751, 4.878, 18.603], [3.3, 6.49, 20.263], [7.137, 1.633, 21.059]]}, "run_times": ["melt and quench of 2 cells with the learned potential PET-MAD, 64 runs (171 atoms): 2,318 to 5,538 s each on 4 vCPUs (AMD EPYC, Intel Xeon).", "r²SCAN relaxation, 128 runs (171 atoms): 137 to 704 s each on 16 vCPUs (AMD EPYC, Intel Xeon).", "HSE06 single point, 4 runs (171 atoms): 494 to 1,164 s each on 16 vCPUs (AMD EPYC, Intel Xeon)."]}